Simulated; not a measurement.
{"formula": "Tl3AsSe3", "space_group": "R3m", "property": "relaxed structure and ground state", "method": {"name": "PBE", "program": "dft", "in_general": "The crystal is relaxed with density functional theory in a plane-wave PAW code, using PBE, a GGA functional, with spin. DFT starts from a learned potential's guess (PET-MAD or PET-OMat) where that lies near the starting structure, and from the starting structure too where the guess goes far. A few collinear magnetic orders are tried wherever a moment survives, and the relaxation keeps the starting symmetry unless such an order lowers it. All this is at 0 K, for perfectly ordered crystals, without zero-point energy, spin–orbit coupling, a Hubbard U or long-range dispersion forces.", "caveats": ["Spin–orbit coupling, which is left out, may narrow or close this gap. In our tests on 202 insulators with thallium, pooled over methods from PBE and r²SCAN to hybrids and G₀W₀, it took 0.15 eV off the gap in the median, and up to 1.0."]}, "structure": {"cell": {"a": 10.237, "c": 7.279}, "sites": [["Tl", "9b", 0.1335, 0.8665, 0], ["As", "3a", 0, 0, 0.5817], ["Se", "9b", 0.1238, 0.8762, 0.4384]], "relaxed_in": "PBE", "starting_structure": "a calculated one from the Materials Project", "before_relaxation": {"space_group": "R3m", "cell": {"a": 10.11, "c": 7.133}, "sites": [["Tl", "9b", 0.1321, 0.8679, 0], ["As", "3a", 0, 0, 0.5914], ["Se", "9b", 0.1235, 0.8765, 0.4455]]}}, "values": {"volume_Å3_per_atom": 31.45, "density_g_per_cm3": 6.98, "formation_energy_eV_per_atom": -0.317, "band_gap_eV": 0.9, "least_direct_gap_eV": 0.9, "magnetic_order": "none"}, "notes_on_the_results": {"notes": ["Relaxed Tl₃AsSe₃: space group R3m, 7 atoms in the primitive cell, 31.45 Å³ per atom, 6.98 g/cm³", "Neighbours: Tl has 5 Se (2 at 3.19, 1 at 3.20 and 2 at 3.66 Å) [1 more Se at 4.09 Å]. As has 3 Se at 2.43 Å [AsSe₃ trigonal pyramid]. Se has 1 As at 2.43 Å and 5 Tl (2 at 3.19, 1 at 3.20 and 2 at 3.66 Å). The shortest Tl–As distance is 3.86 Å and Tl–Tl 3.96 Å.", "Formation energy: −0.317 eV per atom, from hcp Tl (space group P6_3/mmc), grey As (space group R-3m) and trigonal Se (space group P3_121).", "Magnetism: no moments survive from a start with parallel spins.", "Band gap (PBE): 0.90 eV, direct, at the zone-boundary point k = (0, 1, 0.5). Spin–orbit coupling, which is left out, may narrow or close this gap. In our tests on 202 insulators with thallium, pooled over methods from PBE and r²SCAN to hybrids and G₀W₀, it took 0.15 eV off the gap in the median, and up to 1.0. Here k is in the reciprocal axes of the conventional cell."]}, "run_times": {"this_calculation": ["PBE single point (7 atoms, 54 k-points, spin-polarised): 19 s on 4 vCPUs (Intel Xeon).", "PBE relaxation, 2 runs (7 atoms): 68 s (100 k-points, 10 steps) and 83 s (6×6×6 k-mesh, 6 steps) on 4 vCPUs (Intel Xeon).", "PBE single point with band energies, 3 runs (7 atoms, 5×5×5 k-mesh): from 7 s (bands at 24 k-points) to 16 s (bands at 103 k-points) on 4 vCPUs, summing to 34 s.", "Together these used 14 vCPU-minutes."]}}